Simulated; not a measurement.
{"formula": "Cr2MnAl", "space_group": "Immm", "property": "optical response and colour of a metal", "method": {"name": "r²SCAN", "program": "dft", "known_error": "In our tests on 21 metals, its reflectance near 633 nm missed the measured one by 4 percentage points in the median, but by 19 to 28 in copper, TiN and AuAl₂, and in an earlier test by 38 in VN."}, "notes": ["The spectrum is that of independent particles, without local fields or spin–orbit coupling. The free electrons' damping isn't calculated, but taken as 0.1 eV. The transitions between bands are smeared by 0.1 eV, and their lifetimes, which would smooth peaks and dips, are left out.", "A reflectance is a flat surface's at normal incidence, and the colour is that of its mirror reflection in daylight. They and ε are means over polarisations. The film is free-standing and has that mean ε, and the sunlight is AM1.5G. The sphere is far smaller than the wavelength, and a value for a range is a mean over photon energy. The dip is the lowest clear local minimum from 390 to 750 nm, and its place is only rough.", "These are the figures of the magnetic order that is given, and can change much with that order. The plasma energy and colour can be far off if the moments are false.", "The lowest plasmon is taken as the first energy at which ε₁ rises through zero with an ε₂ under 2, or under 5 if that zero is sharp. The strongest peak of energy loss can lie far higher. Over 8 eV ε₁ often grazes zero, so the plasmon can be many eV wide, and another zero could have counted. Its energy hasn't been tested against measurement.", "The remaining notes are on the crystal's structure and ground state.", "r²SCAN puts the magnetic metals Cr, Fe and Co too low in energy beside many of their compounds, so one that has been made can seem unstable, most of all where that element is among its competing phases.", "r²SCAN can give a metal moments that are too large, or that the real one lacks, and can choose the wrong order.", "r²SCAN's large moments on Cr made several metals' volumes over 5% too large in our tests."], "values": {"unscreened_plasma_energy_of_free_electrons_eV": 2.58, "least_unscreened_plasma_energy_over_polarisations_eV": 2.26, "polarisation_of_plasmon_and_onset": "along a", "lowest_plasmon_eV": 16.26, "interband_onset_eV": null, "reflectance_percent": {"450 nm": 48, "550 nm": 48, "633 nm": 47, "650 nm": 47}, "permittivity_at_633_nm": {"ε1": 8.0, "ε2": 18}, "dip_in_reflectance": {"wavelength_nm": 650, "reflectance_percent": 47}, "interband_ε2": {"0.5 eV": 18, "0.75 eV": 29, "1 eV": 29, "1.25 eV": 29, "1.5 eV": 24, "2 eV": 17, "3 eV": 21, "5 eV": 9.5}, "colour_CIELAB": {"L*": 75, "a*": -1, "b*": -1, "C*": 1}, "sunlight_absorbed_by_an_opaque_piece_percent": 49, "daylight_through_a_10_nm_film_percent": 24, "width_of_hyperbolic_range_eV": 0.0, "absorption_of_a_small_sphere_in_water_um2_per_um3": {"400 to 700 nm": 11, "700 to 1350 nm": 4.7}, "mean_interband_ε2_from_800_to_2500_nm": 26}, "structure": {"cell": {"a": 3.041, "b": 4.25, "c": 8.615}, "sites": [["Cr", "4i", 0, 0, 0.2419], ["Mn", "2b", 0, 0.5, 0.5], ["Al", "2d", 0.5, 0, 0.5]], "relaxed_in": "r²SCAN", "starting_structure": "a calculated one from the Alexandria database"}, "ground_state": {"method": "r²SCAN", "program": "dft", "energy_above_hull_meV_per_atom": 45, "magnetic_order": "antiferromagnetic"}, "notes_on_the_results": {"notes": ["The free electrons' plasma energy is 2.58 eV (2.8 along a, 2.7 along b and 2.3 along c). The plasmon is given for light polarised along a, where the crystal conducts best. That polarisation's ε₁ first rises through zero at 0.47 eV, but with an ε₂ of 19 that is too damped to count as a plasmon. The lowest zero that is sharp, or has little loss, is the plasmon at 16.26 eV.", "Up to 8 eV, the mean ε₂ of the transitions between bands has local peaks of 30 at 1.1 eV, 21 at 3.0 eV and 6.5 at 7.1 eV. For light polarised along a, the ε₂ of the transitions between bands is already over 1 at 0.3 eV, the lowest energy that is looked at, so no onset is given. A clear window, in which it stays under 1 just above the plasmon, is looked for only where the plasmon lies under 5 eV.", "At 633 nm, by axis, ε is 12 + 13i along a, 5.7 + 17i along b and 6.1 + 23i along c. Depending on the polarisation, it reflects 42% along a, 47% along b and 52% along c, a contrast of 10 points.", "The absorption of a small sphere of it in water has no strong, clear peak between 0.5 and 5 eV, but rises to 56 μm² per μm³ by 5 eV. The sphere's plasmon needs ε₁ near −3.5 and a small ε₂.", "From 3.15 eV to 3.39 eV, ε₁ is negative for one polarisation and positive for another, and that is the widest of several such stretches. But to count as hyperbolic it has to be larger in size than ε₂ in both, and no such range is 0.05 eV wide. Within that stretch it comes nearest at 3.30 eV, where ε is −1.2 + 17i along a, 1.2 + 17i along b and 1.1 + 17i along c."]}, "run_times": {"this_property": ["r²SCAN single point with independent-particle optics (8 atoms, 792 k-points, 396-point k-mesh for the optics, 112 bands, k·p interpolation between the k-points, spin-polarised): 47 s on 16 vCPUs (AMD EPYC)."]}}